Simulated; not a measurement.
{"formula": "CsMnNpS3", "space_group": "P2_1/m", "property": "electric field gradients and quadrupole couplings", "method": {"name": "r²SCAN+rVV10", "program": "dft", "known_error": "In our tests on 74 crystals, none a known magnet or with a U, 83 quadrupole couplings lay typically 10% from the measured ones, but small ones can be far off, and in four salts with nearly degenerate d orbitals Fe's Mössbauer splittings were mostly 1.6 to 3 times too large."}, "notes": ["The gradients are for atoms at rest. Vzz is the tensor's principal value of largest size. A coupling is the size of eQVzz/h, for the isotope's tabulated quadrupole moment Q (Stone, IAEA, INDC(NDS)-0833, 2021). A site's number counts its element's sites in the structure's order.", "Spin–orbit coupling is left out, which can move the gradients at and beside Np. In our tests it moved some heavy elements' by next to nothing, and Bi's in Bi₂Se₃ by over half.", "The gradients are those of the magnetic state, whose order, uneven filling of the orbitals or slight distortion can give a site a gradient or an asymmetry that the structure's symmetry forbids. Where it makes a site's atoms differ, the largest is given. An NQR line leaves out the hyperfine field of that order, which would split it.", "The remaining notes are on the crystal's structure and ground state.", "A partly filled 5f shell has several states in r²SCAN, and a calculation can end in one that is up to 0.1 eV per atom above the lowest, with another gap and another ranking of the magnetic orders.", "The ground state's moments on neptunium are the spins alone, without the orbital moments that spin–orbit coupling brings. The real moments on neptunium, and their order, may be quite different, or they may vanish.", "r²SCAN puts the filled 5f levels of neptunium too high and the empty ones too low, so the real gap may be much wider than r²SCAN's.", "With spin–orbit coupling a gap in r²SCAN+rVV10 is usually too narrow, so it needn't be nearer the real one than the gap without.", "r²SCAN+rVV10 can choose the wrong magnetic order, or give one to a crystal that really has none."], "structure": {"cell": {"a": 9.371, "b": 4.113, "c": 9.735, "beta": 109.25}, "sites": [["Cs", "2e", 0.2073, 0.25, 0.2376], ["Mn", "2e", 0.0788, 0.25, 0.602], ["Np", "2e", 0.6692, 0.25, 0.1462], ["S", "2e", 0.126, 0.25, 0.8532], ["S", "2e", 0.53, 0.25, 0.8485], ["S", "2e", 0.8179, 0.25, 0.4605]], "relaxed_in": "r²SCAN+rVV10", "starting_structure": "a calculated one from the Alexandria database"}, "values": {"sites": {"Cs": {"Vzz_1e21_V_per_m2": -6.43, "asymmetry": 0.65, "isotope": "133Cs", "quadrupole_coupling_size_MHz": 0.533, "highest_NQR_line_MHz": 0.109}, "Mn": {"Vzz_1e21_V_per_m2": -3.28, "asymmetry": 0.79, "Vzz_axis": "at 21° to its shortest bond (to S)", "isotope": "55Mn", "quadrupole_coupling_size_MHz": 26.2, "highest_NQR_line_MHz": 7.17}, "Np": {"Vzz_1e21_V_per_m2": null}, "S1": {"Vzz_1e21_V_per_m2": 2.83, "asymmetry": 0.16, "isotope": "33S", "quadrupole_coupling_size_MHz": 4.76, "highest_NQR_line_MHz": 2.39}, "S2": {"Vzz_1e21_V_per_m2": 0.86, "asymmetry": 0.63, "isotope": "33S", "quadrupole_coupling_size_MHz": 1.44, "highest_NQR_line_MHz": 0.766}, "S3": {"Vzz_1e21_V_per_m2": -2.89, "asymmetry": 0.66, "isotope": "33S", "quadrupole_coupling_size_MHz": 4.84, "highest_NQR_line_MHz": 2.59}}}, "ground_state": {"method": "r²SCAN+rVV10", "program": "dft", "energy_above_hull_meV_per_atom": 28, "magnetic_order": "antiferromagnetic"}, "notes_on_the_results": {"notes": ["In 10²¹ V/m², Vzz comes out as +22.6 (asymmetry 0.31) at Np. That isn't given as a value, since the f shell may be partly filled, and this calculation can't be relied on for which of its orbitals are filled.", "By Löwdin's projections, Mn's d orbitals hold 5.47 electrons, and dxy + dx²−y² − (dxz + dyz)/2 − dz² is −0.05, with z along the axis of Vzz. These counts move charge from anions to cations, so they compare only between sites with like neighbours, and to about 0.03 electron. A positive imbalance makes Vzz more positive, but uneven p orbitals, which aren't counted, often outweigh it."]}, "run_times": {"this_property": ["r²SCAN+rVV10 single point with electric field gradients (12 atoms, 120 k-points, spin-polarised): 2.7 min on 16 vCPUs (Intel Xeon).", "r²SCAN+rVV10 single point (12 atoms, 120 k-points, spin-polarised): 3.3 min on 16 vCPUs (Intel Xeon).", "Together these used 96 vCPU-minutes."]}}